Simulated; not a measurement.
{"formula": "CsCe2CuTe4", "space_group": "Cmcm", "property": "relaxed structure and formation energy", "method": {"name": "r²SCAN+rVV10", "program": "dft"}, "notes": ["A learned potential took the relaxation's first steps, and DFT finished it. No distortion of lower symmetry was looked for, except any that an order of spins or orbitals brings, so the crystal may be unstable against one.", "The values with spin–orbit coupling rest on a further run, with no atom moved and the spins started along c. All the others leave it out.", "The hull is built from a list of measured and predicted phases of these elements, in the same method. Most of those were relaxed by a learned potential and then loosely by DFT, which in a few left the potential's cell as it was.", "In our tests the cohesive energies of 22 transition metals missed by 0.4 eV per atom on average, and a compound carries its elements' errors in proportion.", "A label such as Te1 counts that element's sites, in the structure's order.", "The formation energy is relative to bcc Cs, fcc Ce, fcc Cu and trigonal Te.", "Our list of phases has no other structure of this formula, so none was compared.", "r²SCAN leaves the 4f electron of trivalent Ce at the Fermi level, which can make an insulator a metal. A partly filled 4f shell has several states in r²SCAN, and a calculation can end in one that is up to 0.1 eV per atom above the lowest.", "Beside the open 4f shell of trivalent Ce, Eu or Yb, the gap in r²SCAN+rVV10 usually opens at the 4f levels, and was 4 to 8 times too narrow in our tests on five oxides.", "r²SCAN+rVV10 can choose the wrong magnetic order, or give one to a crystal that really has none.", "The moment on Ce is the spin alone, without the orbital moment, which opposes the spin and is usually larger."], "caution": "Some of these results are doubtful; see the notes after them.", "structure": {"cell": {"a": 4.531, "b": 15.911, "c": 15.671}, "sites": [["Cs", "4c", 0, 0.1045, 0.25], ["Ce", "8f", 0, 0.3648, 0.0603], ["Cu", "4c", 0, 0.8358, 0.25], ["Te", "4a", 0, 0, 0], ["Te", "4c", 0, 0.4226, 0.25], ["Te", "8f", 0, 0.2624, 0.6146]], "relaxed_in": "r²SCAN+rVV10", "before_relaxation": {"source": "a calculated one, made by putting other elements into a structure from the Materials Project or the Crystallography Open Database and relaxing it with the learned potential PET-OMat", "space_group": "Cmcm", "cell": {"a": 4.57, "b": 16.057, "c": 15.837}, "sites": [["Cs", "4c", 0, 0.1049, 0.25], ["Ce", "8f", 0, 0.3664, 0.0594], ["Cu", "4c", 0, 0.8344, 0.25], ["Te", "4a", 0, 0, 0], ["Te", "4c", 0, 0.4204, 0.25], ["Te", "8f", 0, 0.2602, 0.6119]]}}, "values": {"formation_energy_eV_per_atom": -1.401, "energy_above_hull_meV_per_atom": 7, "cohesive_energy_eV_per_atom": 4.35, "band_gap_eV": 0.69, "gap_is_direct": false, "least_direct_gap_eV": 0.72, "density_g_per_cm3": 5.8, "volume_Å3_per_atom": 35.3, "magnetic_order": "antiferromagnetic", "kind_of_order_is_decided_in_this_method": false, "net_moment_μB_per_formula_unit": 0.0, "formation_energy_with_spin_orbit_eV_per_atom": -1.393, "band_gap_with_spin_orbit_eV": 0.64, "dimensions_of_bonding": 3, "is_polar": false, "nearest_neighbours_Å": {"Cu–Te": 2.64, "Ce–Te": 3.11, "Cs–Te": 3.68}, "neighbours": {"Cs": "8 Te (2 at 3.68, 4 at 3.76 and 2 at 4.26 Å) and 3 Cu (1 at 4.27 and 2 at 4.32 Å) [1 more Te at 5.06 Å]", "Ce": "6 Te at 3.11 to 3.26 Å [CeTe₆ octahedron, angles 84 to 95°]", "Cu": "4 Te (2 at 2.64 and 2 at 2.65 Å) [CuTe₄ tetrahedron, angles 107 to 117°]", "Te1": "4 Ce at 3.26 Å and 2 Cs at 4.26 Å", "Te2": "2 Cu at 2.65 Å (117° apart), 2 Ce at 3.11 Å and 2 Cs at 3.68 Å", "Te3": "1 Cu at 2.64 Å, 3 Ce (2 at 3.15 and 1 at 3.19 Å) and 2 Cs at 3.76 Å"}, "shortest_distances_of_other_pairs_Å": {"Ce–Cu": 3.77}, "lowest_mixture_of_other_formulas": [{"formula": "CsCeTe2", "space_group": "R-3m", "share_of_atoms": 0.474, "formation_energy_eV_per_atom": -1.679, "structure_is_by_analogy": true}, {"formula": "Ce10Te19", "space_group": "P4_2/n", "share_of_atoms": 0.382, "formation_energy_eV_per_atom": -1.563, "structure_is_from": "the Materials Project"}, {"formula": "Cu", "share_of_atoms": 0.112}, {"formula": "CsCu2Te2", "space_group": "I4/mmm", "share_of_atoms": 0.033, "formation_energy_eV_per_atom": -0.524, "structure_is_from": "OQMD"}], "energy_above_that_mixture_meV_per_atom": 7}, "notes_on_the_results": {"notes": ["Through its 6 Te, Ce shares edges with 5 Ce and 2 Cu, and corners with 3 Ce (Ce–Te–Ce 146 to 180°) and 1 Cu. Through its 4 Te, Cu shares edges with 4 Ce, and corners with 2 Ce and 2 Cu (Cu–Te–Cu 117°). That count leaves out Cs.", "The magnetic order is undecided, since the states that were compared may fill their orbitals differently.", "The band gap is indirect, from the zone-boundary point k = (0.5, 0.5, 0) to the zone-boundary point k = (0, 1, 0). The least direct gap lies at the zone-boundary point k = (0, 1, 0). Here k is in the reciprocal axes of the conventional cell."], "on_the_method": {"known_error": "On compounds with a large volume per atom in our tests, it missed measured formation enthalpies by 0.06 eV per atom and volumes by 1.7% on average. Its competing phases and elements may have used any of our builds. Put on one zero, their energies agreed within 0.13 meV per atom in nine of ten, but about one magnetic run in fifty ended in another state."}}, "run_times": {"relaxation_and_ground_state": ["The learned potential PET-MAD, first guess at the structure, which DFT may not use (16 atoms): 9 s on 4 vCPUs (AMD EPYC).", "r²SCAN+rVV10 single point, 4 runs (16 atoms, spin-polarised): from 3.2 min to 29 min (both of those: 24 k-points, light settings) on 4 vCPUs (Intel Xeon), summing to 43 min.", "r²SCAN+rVV10 single point, 11 runs (spin-polarised): from 44 s to 10 min (both of those: 32 atoms, 12 k-points, light settings) on 16 vCPUs, summing to 34 min.", "r²SCAN+rVV10 relaxation, 5 runs (16 atoms, spin-polarised): from 2.2 min (80 k-points, 2 steps) to 18 min (80 k-points, 6 steps) on 16 vCPUs, summing to 41 min.", "r²SCAN+rVV10 single point (16 atoms, 24 k-points, light settings): 42 s on 4 vCPUs (Intel Xeon).", "r²SCAN+rVV10 single point with band energies, 3 runs (16 atoms, spin-polarised): from 3.2 min (24 k-points, bands at 12 k-points) to 24 min (80 k-points, bands at 10 k-points) on 16 vCPUs (Intel Xeon), summing to 45 min.", "r²SCAN+rVV10+SOC single point with band energies (16 atoms, 24 k-points, bands at 12 k-points): 5.2 min on 16 vCPUs (AMD EPYC).", "Together these used 36 vCPU-hours."]}}